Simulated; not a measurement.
{"series": "Wet etching by H₂SO₅, as an oxidant, with 3 further water molecules: Si–Si bonds of a centre with H in cages cut from silicon", "what_changes": "the site", "about": "These values are gathered from the members' own records, and the series may have further members that aren't given here. A pair of members is compared in the methods that have both. The methods disagree on it if two put it in opposite orders, each by more than any stated margin, and it's otherwise too close to tell if one is within that margin. Signs are counted likewise. A percentage is null where the mean size is within the margin. Agreement between methods doesn't show that they're right.", "quantities": [{"quantity": "the free-energy barrier at 25 °C, in kJ/mol, as the largest rise from the separate reactants, their complex or an intermediate", "methods_and_checks": ["Each cluster is a free molecule, whose name gives the bond that breaks after a dash, or as atoms 1 and 2 of its SMILES, and one step's rate isn't a film's etch rate. The functionals' values are def2-TZVPD single points by PySCF 2.15.1, in SMD water unless another continuum is named, on B3LYP-D4's structures, which a learned potential proposed, and with B3LYP-D4's vibrations. Any CCSD(T) is Psi4 1.11's DLPNO, with MP2's correction to the basis limit and ωB97M-V's solvation. The separate reactants are the cluster alone, and the etchant with its waters, each at 1 mol/L but for water, which is pure. Every method's barrier is along the path whose top is the lowest found by ωB97M-V, though it may start from a minimum beside that path, and every method's highest free energy is on that same path, which needn't be the lowest by the other methods. These calculations missed their check against measurements. ωB97M-V's barriers are 13 kJ/mol (17%) off on average for molecules in water, and order 49 of 53 clearly different pairs rightly, but its differences are about as far off as the measured ones are large. Against films' etch rates it's 27 kJ/mol (30%) off for Si, Ge and their compounds, and 44 (54%) too low for metals' oxides. It orders only 24 of 35 clear pairs of films rightly, and wrongly makes nitride faster than silica in dilute HF, and Ge slower than Si in H₂O₂.", "In our oxidations by peroxides, ωB97M-V is on average 14 kJ/mol (about 12% of the barrier) above CCSD(T) at 100 highest saddles whose O–O is over 1.7 Å, by up to 49, but on average level with it at 292 shorter ones. So a barrier with a long O–O is probably too high, and its choice between two mechanisms with unlike O–O lengths is unreliable.", "The products' complex is the lowest oxidised form that was found, which may lie further steps beyond the last saddle.", "The etchant's parts start together, and the cost of bringing them together from a dilute bath is left out."], "members": [{"member": "SiH–Si at a corner of a ten-atom cage cut from silicon and capped with H, as on a (111) face", "note": "Oxidation in one step. Its zero leaves out the coming together of HSO₅⁻ and H₃O⁺ from a dilute bath, whose free energy is +20 kJ/mol by ωB97M-V at 1 mol/L, from three waters round each.", "ωB97M-V": 141.9, "PBE0-D3(BJ)": 124.9, "r²SCAN-D4": 96.0, "LC-ωPBE-D3(BJ)": 159.9, "ωB97M-V in C-PCM": 160.7}, {"member": "SiH₂–Si on an edge of a ten-atom cage cut from silicon and capped with H, as on a (100) face", "note": "Oxidation in one step. Its zero leaves out the coming together of HSO₅⁻ and H₃O⁺ from a dilute bath, whose free energy is +20 kJ/mol by ωB97M-V at 1 mol/L, from three waters round each. Its record lists a doubt.", "ωB97M-V": 142.8, "PBE0-D3(BJ)": 125.8, "LC-ωPBE-D3(BJ)": 160.5, "ωB97M-V in C-PCM": 164.6}]}, {"quantity": "the path's highest free energy above the separate reactants at 25 °C, in kJ/mol", "methods_and_checks": ["Each cluster is a free molecule, whose name gives the bond that breaks after a dash, or as atoms 1 and 2 of its SMILES, and one step's rate isn't a film's etch rate. The functionals' values are def2-TZVPD single points by PySCF 2.15.1, in SMD water unless another continuum is named, on B3LYP-D4's structures, which a learned potential proposed, and with B3LYP-D4's vibrations. Any CCSD(T) is Psi4 1.11's DLPNO, with MP2's correction to the basis limit and ωB97M-V's solvation. The separate reactants are the cluster alone, and the etchant with its waters, each at 1 mol/L but for water, which is pure. Every method's barrier is along the path whose top is the lowest found by ωB97M-V, though it may start from a minimum beside that path, and every method's highest free energy is on that same path, which needn't be the lowest by the other methods. These calculations missed their check against measurements. ωB97M-V's barriers are 13 kJ/mol (17%) off on average for molecules in water, and order 49 of 53 clearly different pairs rightly, but its differences are about as far off as the measured ones are large. Against films' etch rates it's 27 kJ/mol (30%) off for Si, Ge and their compounds, and 44 (54%) too low for metals' oxides. It orders only 24 of 35 clear pairs of films rightly, and wrongly makes nitride faster than silica in dilute HF, and Ge slower than Si in H₂O₂.", "In our oxidations by peroxides, ωB97M-V is on average 14 kJ/mol (about 12% of the barrier) above CCSD(T) at 100 highest saddles whose O–O is over 1.7 Å, by up to 49, but on average level with it at 292 shorter ones. So a barrier with a long O–O is probably too high, and its choice between two mechanisms with unlike O–O lengths is unreliable.", "The products' complex is the lowest oxidised form that was found, which may lie further steps beyond the last saddle.", "The etchant's parts start together, and the cost of bringing them together from a dilute bath is left out."], "members": [{"member": "SiH–Si at a corner of a ten-atom cage cut from silicon and capped with H, as on a (111) face", "ωB97M-V": 141.9, "PBE0-D3(BJ)": 124.9, "r²SCAN-D4": 96.0, "LC-ωPBE-D3(BJ)": 159.9, "ωB97M-V in C-PCM": 160.7}, {"member": "SiH₂–Si on an edge of a ten-atom cage cut from silicon and capped with H, as on a (100) face", "ωB97M-V": 142.8, "PBE0-D3(BJ)": 125.8, "LC-ωPBE-D3(BJ)": 160.5, "ωB97M-V in C-PCM": 164.6}]}, {"quantity": "the free energy of the whole reaction with the neutral reagent, between separate molecules with no explicit water at 25 °C, in kJ/mol", "methods_and_checks": ["Each cluster is a free molecule, whose name gives the bond that breaks after a dash, or as atoms 1 and 2 of its SMILES, and one step's rate isn't a film's etch rate. The functionals' values are def2-TZVPD single points by PySCF 2.15.1, in SMD water unless another continuum is named, on B3LYP-D4's structures, which a learned potential proposed, and with B3LYP-D4's vibrations. Any CCSD(T) is Psi4 1.11's DLPNO, with MP2's correction to the basis limit and ωB97M-V's solvation. The separate reactants are the cluster alone, and the etchant with its waters, each at 1 mol/L but for water, which is pure.", "Against eight measured equilibria, ωB97M-V's net reactions are 28 kJ/mol (109%) too favourable for the four in which HF replaces a borate's OH, and 6 (47%) off on average for the rest."], "members": [{"member": "SiH–Si at a corner of a ten-atom cage cut from silicon and capped with H, as on a (111) face", "ωB97M-V": -485.6, "PBE0-D3(BJ)": -460.4, "r²SCAN-D4": -467.6, "LC-ωPBE-D3(BJ)": -477.9, "CCSD(T)": -488.1, "ωB97M-V in C-PCM": -486.8}, {"member": "SiH₂–Si on an edge of a ten-atom cage cut from silicon and capped with H, as on a (100) face", "ωB97M-V": -485.6, "PBE0-D3(BJ)": -460.4, "r²SCAN-D4": -467.6, "LC-ωPBE-D3(BJ)": -477.9, "CCSD(T)": -488.1, "ωB97M-V in C-PCM": -486.8}], "agreement": {"margin": 4.0, "all methods": {"on_each_member's_sign": {"agree": 2, "disagree": 0}, "on_each_pair's_order": {"agree": 0, "disagree": 0, "too_close_to_tell": 1}}, "PBE0-D3(BJ) against ωB97M-V": {"on_each_member's_sign": {"agree": 2, "disagree": 0}, "on_each_pair's_order": {"agree": 0, "disagree": 0, "too_close_to_tell": 1}, "mean_difference": 25.2, "mean_absolute_difference_as_percent_of_the_mean_size": 5.2, "mean_absolute_difference_in_changes_between_members_as_percent_of_their_mean_size": null}, "r²SCAN-D4 against ωB97M-V": {"on_each_member's_sign": {"agree": 2, "disagree": 0}, "on_each_pair's_order": {"agree": 0, "disagree": 0, "too_close_to_tell": 1}, "mean_difference": 18.0, "mean_absolute_difference_as_percent_of_the_mean_size": 3.7, "mean_absolute_difference_in_changes_between_members_as_percent_of_their_mean_size": null}, "LC-ωPBE-D3(BJ) against ωB97M-V": {"on_each_member's_sign": {"agree": 2, "disagree": 0}, "on_each_pair's_order": {"agree": 0, "disagree": 0, "too_close_to_tell": 1}, "mean_difference": 7.7, "mean_absolute_difference_as_percent_of_the_mean_size": 1.6, "mean_absolute_difference_in_changes_between_members_as_percent_of_their_mean_size": null}, "CCSD(T) against ωB97M-V": {"on_each_member's_sign": {"agree": 2, "disagree": 0}, "on_each_pair's_order": {"agree": 0, "disagree": 0, "too_close_to_tell": 1}, "mean_difference": -2.5, "mean_absolute_difference_as_percent_of_the_mean_size": 0.5, "mean_absolute_difference_in_changes_between_members_as_percent_of_their_mean_size": null}, "ωB97M-V in C-PCM against ωB97M-V": {"on_each_member's_sign": {"agree": 2, "disagree": 0}, "on_each_pair's_order": {"agree": 0, "disagree": 0, "too_close_to_tell": 1}, "mean_difference": -1.2, "mean_absolute_difference_as_percent_of_the_mean_size": 0.2, "mean_absolute_difference_in_changes_between_members_as_percent_of_their_mean_size": null}}}]}